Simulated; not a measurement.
{"formula": "Rb2As3", "space_group": "Fmmm", "property": "Seebeck coefficient against doping and temperature", "of": {"carriers": "holes"}, "method": {"name": "Boltzmann equation at a constant relaxation time, on r²SCAN's bands with spin–orbit coupling and without rVV10", "program": "The DFT code and BoltzTraP2 26.3.1", "known_error": "In our tests on 18 doped crystals with gaps under 1 eV in r²SCAN, it missed 76 measured coefficients by 24 μV/K in the median, and nine in ten by under 100."}, "notes": ["BoltzTraP2 interpolated the bands from 125 k-points that symmetry leaves distinct, and misses further points near the edges by about 3 meV.", "Each mass is that of one parabolic band with as many holes and the same conductivity or Seebeck coefficient. Those are of the holes alone, and count the undoped crystal's own among them.", "The values without an axis are for grains of all orientations side by side.", "While one sign of carrier conducts, the coefficient depends on how the relaxation time changes with energy, and not on its length. The second set of values has scattering in proportion to the density of states, which in doped crystals missed measurements by more, nearly always falling short, and sometimes had the wrong sign.", "The highest power factor is sought among the dopings of 10¹⁷ to 10²¹ per cm³ that give the coefficient the carriers' own sign, and leave the Fermi level within 0.5 eV of the gap.", "Doping only moves the Fermi level in the static crystal's bands, which is crude at 10²¹ per cm³. Phonon drag and polarons are left out, and whether the crystal can be so doped or so heated isn't calculated."], "caution": "Some of these results are doubtful; see the notes after them.", "structure": {"cell": {"a": 9.049, "b": 10.098, "c": 15.087}, "sites": [["Rb", "8f", 0.25, 0.25, 0.25], ["Rb", "8h", 0, 0.2364, 0], ["As", "8i", 0, 0, 0.341], ["As", "16n", 0.2282, 0, 0.4209]], "relaxed_in": "r²SCAN+rVV10", "starting_structure": "a calculated one from the Materials Project"}, "values": {"net_doping_per_cm3": [1e+18, 1e+19, 1e+20, 1e+21], "seebeck_coefficient_microvolt_per_K": {"300 K": [442, 250, 94, 26], "600 K": [518, 346, 167, 51], "900 K": [178, 352, 220, 75]}, "seebeck_coefficient_with_scattering_by_density_of_states_microvolt_per_K": {"300 K": [382, 193, 47, -5], "600 K": [464, 277, 99, -10], "900 K": [313, 312, 145, 1]}, "seebeck_coefficient_by_axis_microvolt_per_K": {"a": {"300 K": [445, 252, 99, 25], "600 K": [523, 354, 177, 46], "900 K": [117, 346, 227, 70]}, "b": {"300 K": [443, 250, 94, 29], "600 K": [533, 347, 168, 57], "900 K": [369, 387, 223, 80]}, "c": {"300 K": [437, 244, 84, 12], "600 K": [452, 326, 142, 32], "900 K": [-132, 237, 189, 63]}}, "conductivity_over_relaxation_time_1e18_per_ohm_m_s": {"300 K": [0.043, 0.42, 3.7, 20], "600 K": [0.037, 0.35, 3.2, 18], "900 K": [0.15, 0.32, 2.6, 15]}, "conductivity_over_relaxation_time_by_axis_1e18_per_ohm_m_s": {"a": {"300 K": [0.038, 0.37, 3.3, 22], "600 K": [0.034, 0.33, 3.0, 19], "900 K": [0.15, 0.31, 2.5, 16]}, "b": {"300 K": [0.07, 0.69, 6.1, 32], "600 K": [0.061, 0.58, 5.3, 30], "900 K": [0.2, 0.52, 4.3, 26]}, "c": {"300 K": [0.021, 0.2, 1.7, 4.1], "600 K": [0.017, 0.15, 1.3, 4.2], "900 K": [0.092, 0.14, 0.96, 4.0]}}, "undoped_seebeck_coefficient_microvolt_per_K": {"600 K": 125, "900 K": 117}, "undoped_seebeck_coefficient_with_scattering_by_density_of_states_microvolt_per_K": {"600 K": 385, "900 K": 294}, "undoped_seebeck_coefficient_by_axis_microvolt_per_K": {"a": {"600 K": 76, "900 K": 47}, "b": {"600 K": 443, "900 K": 344}, "c": {"600 K": -296, "900 K": -199}}, "undoped_conductivity_over_relaxation_time_1e18_per_ohm_m_s": {"600 K": 0.0093, "900 K": 0.14}, "undoped_conductivity_over_relaxation_time_by_axis_1e18_per_ohm_m_s": {"a": {"600 K": 0.0088, "900 K": 0.14}, "b": {"600 K": 0.011, "900 K": 0.18}, "c": {"600 K": 0.0076, "900 K": 0.095}}, "undoped_carriers_of_each_sign_per_cm3": {"600 K": 1.6e+17, "900 K": 3.2e+18}, "fermi_level_below_the_valence_band_top_eV": {"300 K": [-0.07, 0.0, 0.1, 0.34], "600 K": [-0.2, -0.08, 0.07, 0.32], "900 K": [-0.26, -0.17, 0.01, 0.28]}, "conductivity_mass_in_electron_masses": {"300 K": [0.66, 0.67, 0.76, 1.4], "600 K": [0.79, 0.79, 0.88, 1.6], "900 K": [1.0, 1.0, 1.1, 1.9]}, "seebeck_mass_in_electron_masses": {"300 K": [0.67, 0.68, 0.72, 0.88], "600 K": [0.73, 0.74, 0.77, 0.86], "900 K": [0.8, 0.8, 0.82, 0.87]}, "highest_power_factor_over_relaxation_time_1e10_W_per_m_K2_s": {"300 K": 3.5, "600 K": 9.0, "900 K": 14}, "doping_at_that_power_factor_per_cm3": {"300 K": 5e+19, "600 K": 1e+20, "900 K": 2e+20}, "seebeck_coefficient_at_that_power_factor_microvolt_per_K": {"300 K": 138, "600 K": 145, "900 K": 160}, "gap_of_these_bands_eV": 0.65}, "ground_state": {"method": "r²SCAN+rVV10", "program": "dft", "energy_above_hull_meV_per_atom": 0, "magnetic_order": "none"}, "notes_on_the_results": {"notes": ["The undoped crystal's own electrons and holes change the coefficient by 10 μV/K or more up to 10¹⁸ per cm³ at 600 K and up to 10¹⁹ at 900 K, and the second set's often at heavier doping and lower temperature too. Those values hang on the gap, and on giving electrons and holes the same relaxation time. r²SCAN usually makes a gap too narrow. HSE06 gives these bands a gap of 0.93 eV.", "The bands have a gap of 0.65 eV, against a gap of 0.66 eV without spin–orbit coupling.", "Within 0.3 eV of their top, the valence bands have maxima at the zone-boundary point k = (0, 1, 0) (one valley). Here k is in the reciprocal axes of the conventional cell. Valleys with a barrier of under 15 meV between them count as one.", "The undoped values hang on the gap, and the coefficient above all on the assumption that electrons and holes have the same relaxation time. At 300 K the gap is too wide for the sums to give them.", "The remaining notes are on the crystal's structure and ground state.", "At its size, the gap in r²SCAN+rVV10 is typically 20 to 40% too narrow, by our tests, and can be under half the real one."]}, "run_times": {"this_property": ["r²SCAN single point, 2 runs (10 atoms): 8 s (32 k-points) and 15 s (128 k-points) on 4 vCPUs (AMD EPYC).", "r²SCAN single point with band energies (10 atoms, 75 k-points, bands at 71 k-points): 7 s on 16 vCPUs (AMD EPYC).", "r²SCAN single point with band energies, 3 runs (10 atoms, 75 k-points): from 11 s (bands at 5 k-points) to 14 s (bands at 10 k-points) on 4 vCPUs (AMD EPYC), summing to 37 s.", "r²SCAN+SOC single point with band energies, 3 runs (10 atoms, 75 k-points): from 12 s (bands at 31 k-points) to 38 s (bands at 95 k-points) on 16 vCPUs (AMD EPYC), summing to 67 s.", "BoltzTraP2, band interpolation and Boltzmann transport (10 atoms, 6 bands, 125 irreducible k-points): 3 s on 4 vCPUs (Intel Xeon).", "BoltzTraP2, band interpolation and search for valleys (10 atoms, 6 bands, 125 irreducible k-points): 2 s on 4 vCPUs (Intel Xeon).", "Together these used 24 vCPU-minutes."]}}